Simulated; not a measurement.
{"formula": "Sc4ZrRh", "space_group": "C2/m", "property": "orbital make-up of the electronic states", "method": {"name": "r²SCAN, with Löwdin's projections of the states", "program": "our DFT code", "known_error": "In our tests on 61 crystals, our DFT code and VASP agreed within 0.05 eV on a centre and 1 point on a share nine times in ten, but another choice of orbitals often changes a share by 10 to 60% of itself, and typically moves a centre by 0.1 eV, or by 0.3 for an early metal's d and 0.7 for a metal's p."}, "notes": ["Our DFT code projects the states on free atoms' orbitals, made orthogonal by Löwdin's method, and our own script averages over energy, so counts and shares are approximate.", "A shell's centre is the mean energy of the middle 80% of its filled states, over all its element's atoms, and its marks are the means around their 10% and 90% points. Its count includes its share of the bonds, so a formally empty shell has one too.", "Energies are from the Fermi level, and states are counted down to −12 eV, or −17 for Sc 3d and Zr 4d. A shell may have gaps between its marks, so its centre is a mean and needn't be a level. Weight in a distant band can pull a mark far out, and the centre too.", "Densities of states are of both spins, and are converged to about 5%, except beside narrow peaks and in dips. Those at the Fermi level are averaged over about 0.1 eV, so beside a steep edge they take in its tail.", "The rest of the states lies in shells that aren't named, such as most elements' outer s, or in no orbital, as between the atoms. Most metals' empty p shells aren't projected on, so their neighbours' counts and shares take in part of that weight.", "The d shell of Sc is wide enough to take in part of the neighbours' states, so its weight in the filled states and at the Fermi level can be too high."], "caution": "The crystal's structure or ground state is in some doubt; see the notes after the results.", "values": {"filled_shells": {"Sc 3d": {"electrons_per_atom": 1.8, "centre_eV": -1.32, "lower_mark_eV": -3.2, "upper_mark_eV": -0.2}, "Zr 4d": {"electrons_per_atom": 3.3, "centre_eV": -0.97, "lower_mark_eV": -2.3, "upper_mark_eV": -0.2}, "Rh 4d": {"electrons_per_atom": 8.4, "centre_eV": -2.92, "lower_mark_eV": -3.6, "upper_mark_eV": -1.9}}, "states_at_the_fermi_level_per_eV_per_atom": 0.84, "mean_states_per_eV_per_atom_in_ranges_from_the_fermi_level": {"−1.5 to 0 eV": 1.02, "−0.3 to 0 eV": 1.05, "0 to 0.3 eV": 0.83, "0 to 1.5 eV": 1.2}, "shares_at_the_fermi_level_percent": {"Sc 3d": 57, "Zr 4d": 22, "Rh 4d": 4, "the rest": 17}, "states_at_the_fermi_level_per_eV_per_atom_of_its_element": {"Sc 3d": 0.72, "Zr 4d": 1.13, "Rh 4d": 0.18}}, "structure": {"cell": {"a": 11.007, "b": 3.347, "c": 7.552, "beta": 110.73}, "sites": [["Sc", "4i", 0.331, 0, 0.196], ["Sc", "4i", 0.3664, 0, 0.6352], ["Zr", "2a", 0, 0, 0], ["Rh", "2c", 0, 0, 0.5]], "relaxed_in": "r²SCAN", "starting_structure": "a calculated one from the Alexandria database"}, "ground_state": {"method": "r²SCAN", "program": "our DFT code", "energy_above_hull_meV_per_atom": 58, "magnetic_order": "ferromagnetic", "kind_of_order_is_decided_in_this_method": false}, "notes_on_the_results": {"notes": ["Within 1.5 eV of the Fermi level the density of states, per eV and atom and averaged over about 0.1 eV, is highest (1.57) at +1.30 eV. Within 1.5 eV of the Fermi level it is lowest (0.75) at the lower end of that range.", "The remaining notes are on the crystal's structure and ground state.", "The magnetic order is undecided, since the lowest states are too close to rank with confidence. DFT often gives a metal weak moments that the real one lacks, so this one's may not be real."]}, "run_times": {"this_property": ["Our DFT code, r²SCAN single point with density of states (6 atoms, 605 k-points, 4,410-point k-mesh for the density of states, spin-polarised): 1.8 min on 16 vCPUs (AMD EPYC)."]}}